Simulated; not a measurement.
{"formula": "ThGeO4", "space_group": "I4_1/amd", "property": "orbital make-up of the electronic states", "method": {"name": "r²SCAN, with Löwdin's projections of the states", "program": "our DFT code", "known_error": "In our tests on 61 crystals, our DFT code and VASP agreed within 0.05 eV on a centre and 1 point on a share nine times in ten, but another choice of orbitals often changes a share by 10 to 60% of itself, and typically moves a centre by 0.1 eV, or by 0.3 for an early metal's d and 0.7 for a metal's p."}, "notes": ["Our DFT code projects the states on free atoms' orbitals, made orthogonal by Löwdin's method, and our own script averages over energy, so counts and shares are approximate.", "A shell's centre is the mean energy of the middle 80% of its filled states, over all its element's atoms, and its marks are the means around their 10% and 90% points. Its count includes its share of the bonds, so a formally empty shell has one too.", "What a shell has below the lowest energy that is counted, as in the 2s bands of N, O and F, is left out, so its count can be short.", "Energies are from the valence-band top, and states are counted down to −12 eV, or −17 for Ge 4s. A shell may have gaps between its marks, so its centre is a mean and needn't be a level. Weight in a distant band can pull a mark far out, and the centre too.", "The shares of the highest filled and the lowest empty state are means over any states that are degenerate with them. Those within 0.3 eV can differ, since a flatter band nearby can outweigh that state.", "In reality the 5f states of Th are much changed by spin–orbit coupling and by correlation, which are left out, so their figures are only a rough guide.", "The d shell of Th is wide enough to take in part of the neighbours' states, so its weight in the filled states can be too high.", "The f shell of Th is empty in the free atom, so its count is mixed in from other states, and its weight in the filled states depends much on the projection.", "r²SCAN puts the empty f levels of Th too low, so their share of the lowest empty states can be too high.", "These states are calculated without spin–orbit coupling, which would split Th 5f and Th 6d.", "The remaining notes are on the crystal's structure and ground state.", "The gap in r²SCAN is typically 20 to 30% too narrow, by our tests."], "caution": "Some of these results are doubtful; see the notes after them.", "structure": {"origin_choice": 2, "cell": {"a": 7.258, "c": 6.556}, "sites": [["Th", "4a", 0, 0.75, 0.125], ["Ge", "4b", 0, 0.25, 0.375], ["O", "16h", 0, 0.0682, 0.1981]], "relaxed_in": "r²SCAN", "starting_structure": "a measured one from the Crystallography Open Database"}, "values": {"filled_shells": {"Th 6d": {"electrons_per_atom": 1.3, "centre_eV": -2.7, "lower_mark_eV": -4.9, "upper_mark_eV": -1.3}, "Th 5f": {"electrons_per_atom": 0.6, "centre_eV": -1.7, "lower_mark_eV": -4.1, "upper_mark_eV": -0.6}, "Ge 4s": {"electrons_per_atom": 0.6, "centre_eV": -6.44, "lower_mark_eV": -10.6, "upper_mark_eV": -5.4}, "Ge 4p": {"electrons_per_atom": 0.9, "centre_eV": -3.56, "lower_mark_eV": -4.2, "upper_mark_eV": -2.3}, "O 2p": {"electrons_per_atom": 4.9, "centre_eV": -1.85, "lower_mark_eV": -4.5, "upper_mark_eV": -0.5}}, "shares_within_0.3_eV_of_the_valence_band_top_percent": {"O 2p": 93, "Th 5f": 2, "the rest": 5}, "shares_within_0.3_eV_of_the_conduction_band_bottom_percent": {"Ge 4s": 25, "Th 5f": 17, "Th 6d": 8, "O 2p": 7, "Ge 4p": 1, "the rest": 42}, "shares_of_the_highest_filled_state_percent": {"O 2p": 92, "Th 5f": 2, "the rest": 6}, "shares_of_the_lowest_empty_state_percent": {"Ge 4s": 25, "Th 5f": 12, "Th 6d": 7, "O 2p": 6, "the rest": 50}}, "ground_state": {"method": "r²SCAN", "program": "our DFT code", "energy_above_hull_meV_per_atom": 0, "magnetic_order": "none"}, "notes_on_the_results": {"notes": ["The rest of the states lies in shells that aren't named, such as most elements' outer s, or in no orbital, as between the atoms. At the conduction-band bottom it is so large that the named shells are a poor description. Most metals' empty p shells aren't projected on, so their neighbours' counts and shares take in part of that weight."]}, "run_times": {"this_property": ["Our DFT code, r²SCAN single point with density of states (12 atoms, 5×5×5 k-mesh, 12×12×12 k-mesh for the density of states): 13 s on 16 vCPUs (AMD EPYC)."]}}